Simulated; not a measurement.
{"formula": "Y2Mn2Ni15", "space_group": "R-3m", "property": "orbital make-up of the electronic states", "method": {"name": "r²SCAN, with Löwdin's projections of the states", "program": "our DFT code", "known_error": "In our tests on 61 crystals, our DFT code and VASP agreed within 0.05 eV on a centre and 1 point on a share nine times in ten, but another choice of orbitals often changes a share by 10 to 60% of itself, and typically moves a centre by 0.1 eV, or by 0.3 for an early metal's d and 0.7 for a metal's p."}, "notes": ["Our DFT code projects the states on free atoms' orbitals, made orthogonal by Löwdin's method, and our own script averages over energy, so counts and shares are approximate.", "A shell's centre is the mean energy of the middle 80% of its filled states, over all its element's atoms, and its marks are the means around their 10% and 90% points. Its count includes its share of the bonds, so a formally empty shell has one too.", "Energies are from the Fermi level, and states are counted down to −12 eV, or −17 for Y 4d. A shell may have gaps between its marks, so its centre is a mean and needn't be a level. Weight in a distant band can pull a mark far out, and the centre too.", "Densities of states are of both spins, and are converged to about 5%, except beside narrow peaks and in dips. Those at the Fermi level are averaged over about 0.1 eV, so beside a steep edge they take in its tail.", "The rest of the states lies in shells that aren't named, such as most elements' outer s, or in no orbital, as between the atoms. Most metals' empty p shells aren't projected on, so their neighbours' counts and shares take in part of that weight.", "The d shell of Y is wide enough to take in part of the neighbours' states, so its weight in the filled states and at the Fermi level can be too high.", "The remaining notes are on the crystal's structure and ground state.", "r²SCAN can give a metal moments that are too large, or that the real one lacks, and can choose the wrong order."], "values": {"filled_shells": {"Y 4d": {"electrons_per_atom": 2.3, "centre_eV": -2.82, "lower_mark_eV": -5.2, "upper_mark_eV": -0.8}, "Mn 3d": {"electrons_per_atom": 5.6, "centre_eV": -2.91, "lower_mark_eV": -4.8, "upper_mark_eV": -1.0}, "Ni 3d": {"electrons_per_atom": 8.8, "centre_eV": -2.12, "lower_mark_eV": -3.9, "upper_mark_eV": -0.6}}, "states_at_the_fermi_level_per_eV_per_atom": 0.83, "mean_states_per_eV_per_atom_in_ranges_from_the_fermi_level": {"−1.5 to 0 eV": 1.82, "−0.3 to 0 eV": 0.94, "0 to 0.3 eV": 0.84, "0 to 1.5 eV": 0.66}, "shares_at_the_fermi_level_percent": {"Ni 3d": 81, "Y 4d": 4, "Mn 3d": 4, "the rest": 11}, "states_at_the_fermi_level_per_eV_per_atom_of_its_element": {"Y 4d": 0.31, "Mn 3d": 0.29, "Ni 3d": 0.86}}, "structure": {"cell": {"a": 8.266, "c": 12.117}, "sites": [["Y", "6c", 0, 0, 0.3477], ["Mn", "6c", 0, 0, 0.1029], ["Ni", "9d", 0.5, 0, 0.5], ["Ni", "18f", 0.2951, 0, 0], ["Ni", "18h", 0.1663, 0.8337, 0.1778]], "relaxed_in": "r²SCAN", "starting_structure": "a calculated one from the Alexandria database"}, "ground_state": {"method": "r²SCAN", "program": "our DFT code", "energy_above_hull_meV_per_atom": 40, "magnetic_order": "ferromagnetic"}, "notes_on_the_results": {"notes": ["Within 1.5 eV of the Fermi level the density of states, per eV and atom and averaged over about 0.1 eV, is highest (2.61) at −1.15 eV. Within 1.5 eV of the Fermi level it is lowest (0.50) at +0.60 eV."]}, "run_times": {"this_property": ["Our DFT code, r²SCAN single point with density of states (19 atoms, 6×6×6 k-mesh, 11×11×11 k-mesh for the density of states, spin-polarised): 4.0 min on 16 vCPUs (Intel Xeon)."]}}